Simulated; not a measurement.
{"property": "migration barrier of a dopant or an impurity", "host": "InGaAs2", "host_structure": "ordered zinc-blende", "guest": "C", "defect": "interstitial C", "charge": 2, "unpaired_electrons": 0, "choice_of_charge": "A rough first look in r²SCAN tried the charges +4, +2, 0 and −2, and set aside +4, for which it had no lowest form that held its carriers. This one was taken as the lowest of the rest over part of the gap. It needn't be the stable one at a given Fermi level.", "definition": "The highest point of the lowest path that was found on which the guest can travel without end in at least one direction, counted from the defect's lowest form (a form is a relaxed local minimum), at a fixed charge and spin. As for diffusion in equilibrium, the path needn't pass through that form, though a guest that starts there has to get out of it first. The guest may take a host atom's site while that atom stays beside it (within 3.3 Å for the lowest form, unless the path has a lower one, and about 4.7 Å on the way, or 0.3 Å more in the larger cell). It leaves out the energy to form the defect, and any trapping at others.", "method": "Plane-wave PAW DFT in our DFT code, on the host's r²SCAN lattice, with the supercell fixed and all atoms free. Forms were relaxed from many starts and joined by climbing-image elastic bands, in r²SCAN at 420 eV, in 64 sites with 2×2×2 k-points. The search then went on from its low forms and hops in 144 sites with one mean-value k-point. In all it took 117 relaxations and 89 bands in r²SCAN. r²SCAN's barrier is from single points on the deciding structures, at 520 eV with 2×2×2 k-points. HSE06's adds to each of those the change from r²SCAN to HSE06 in the 64-site cell, where both relaxed the forms and the bands. HSE06 had no search of its own. The barrier has no spin polarisation. Single points at 420 eV, with the searches' k-points, then tested the lowest form and the highest saddle against r²SCAN's triplet and, if that lay under 2.5 eV above, against a start with opposite spins. Warnings about magnetism can come from those. A charged cell has a uniform background, and no correction, which would nearly cancel in a barrier. There is no zero-point, thermal, spin–orbit or added dispersion term.", "known_errors": "Against measured barriers of interstitials, r²SCAN missed 13 in covalent semiconductors, mostly silicon, by 0.11 eV on average (at worst 0.75 too low); 5 of H, Li and He in TiO₂, SnO₂ and In₂O₃ by 0.42 eV on average (at worst 1.15 too low); and 10 loosely measured ones, most in nitrides, by 0.43 eV on average (at worst 1.15 too low). HSE06 did about as well. None was of a halogen or in HfO₂, ZrO₂ or Al₂O₃, and a measured barrier can include trapping or be along a harder direction. The search can miss a lower form or path. A second one, with other random starts and twice the effort, moved 3 of 97 barriers by over 0.1 eV. VASP, on the same structures, came within 0.02 eV of 18 r²SCAN barriers of closed-shell defects in hosts with a gap, on average, and 0.11 at worst.", "migration_barrier_eV": {"r2SCAN": 0.94, "HSE06": 1.05}, "r2SCAN_barrier_is_for_travel": "within the (0 0 1) plane", "directions": {"about": "These are r²SCAN's as relaxed, and those by extent count from form A. Directions and planes are in the conventional cell, and stand for their equivalents, which together may span more dimensions than one path does. All but the lowest had a lighter search, and so are upper bounds.", "r2SCAN_barriers_by_extent_of_travel_eV": {"within the (0 0 1) plane": 0.96, "in all three dimensions": 1.65}}, "path": {"about": "Structures and energies here are r²SCAN's as relaxed, before the final single points, and energies count from form A. A letter stands for all of a form's copies by symmetry, and a hop may be taken either way. Up to five of the lowest forms are listed, with those on the path. Other atoms than those named may lie well off their sites.", "forms": {"A": {"r2SCAN_energy_eV": 0.0, "is": "C between the sites. Nearest to the guest are 2 As at 1.89 Å and 1 Ga at 1.92 Å."}, "B": {"r2SCAN_energy_eV": 0.42, "is": "C between the sites. Nearest to the guest are 2 As at 1.88 Å and 1 In at 2.12 Å."}, "C": {"r2SCAN_energy_eV": 0.5, "is": "C 0.8 Å from a site of As, with a displaced As atom 1.7 Å from it. Nearest to the guest are 1 As at 1.71 Å and 1 Ga at 1.96 Å."}, "D": {"r2SCAN_energy_eV": 0.51, "is": "C 0.8 Å from a site of As, with a displaced As atom 1.7 Å from it. Nearest to the guest are 1 As at 1.74 Å and 1 Ga at 2.02 Å."}, "E": {"r2SCAN_energy_eV": 0.54, "is": "C 0.8 Å from a site of As, with a displaced As atom 1.7 Å from it. Nearest to the guest are 1 As at 1.73 Å."}, "F": {"r2SCAN_energy_eV": 0.84, "is": "C 0.8 Å from a site of As, with a displaced As atom 1.8 Å from it. Nearest to the guest are 1 As at 1.75 Å and 2 Ga at 2.09 to 2.10 Å."}}, "hops": [{"hop": 1, "between": ["A", "D"], "largest_moves": "C by 1.5 Å and As by 1.1 Å", "r2SCAN_energies_along_it_eV": [0.03, 0.23, 0.96, 0.63, 0.5, 0.52, 0.5], "is_the_highest": true}, {"hop": 2, "between": ["C", "D"], "largest_moves": "As by 0.6 Å and C by 0.5 Å", "r2SCAN_energies_along_it_eV": [0.5, 0.51, 0.52, 0.52, 0.5]}, {"hop": 3, "between": ["C", "F"], "largest_moves": "As by 1.0 Å and C by 0.9 Å", "r2SCAN_energies_along_it_eV": [0.5, 0.56, 0.76, 0.88, 0.84]}], "a_sequence_of_hops_that_repeats": [1, 2, 3, 3, 2, 1], "at_the_highest_saddle": "Nearest to the guest are 1 As at 1.77 Å and 1 Ga at 1.89 Å."}, "r2SCAN_as_relaxed_by_sites_in_the_supercell_eV": {"64": 0.9, "144": 0.96, "64, for the larger cell's form and saddle": 0.9}, "structures": {"about": "The cells are the host's r²SCAN ones. The atoms are those within 4.5 Å of the guest, in Å from it, as r²SCAN relaxed them. The saddle needn't lie beside the lowest form.", "space_group": "P-4m2 (115)", "conventional_cell_ang": [[4.153, 0.0, 0.0], [0.0, 4.153, 0.0], [0.0, 0.0, 5.924]], "supercell_ang": [[12.458, 0.0, 11.847], [0.0, 12.458, 11.847], [0.0, -12.458, 11.847]], "lowest_form": ["C 0.00 0.00 0.00", "As 1.40 0.43 -1.19", "As -0.42 -1.40 1.19", "Ga -1.36 1.36 -0.01", "As -0.87 3.14 1.47", "As -3.15 0.88 -1.48", "Ga -0.64 -3.60 -0.10", "Ga 3.61 0.64 0.10", "In 1.54 -1.38 3.05", "In 1.39 -1.54 -3.05", "As 1.43 -3.53 -1.40", "As 3.54 -1.43 1.39", "In -2.70 -1.21 2.79", "In 1.21 2.71 -2.79", "In 1.32 2.80 2.92", "In -2.79 -1.31 -2.92"], "highest_saddle": ["C 0.00 0.00 0.00", "As -0.13 1.54 0.86", "Ga -0.61 -1.65 -0.70", "As 1.67 -0.86 -1.77", "In 2.07 1.10 2.54", "As -2.53 -1.12 -2.08", "As -0.32 -3.43 0.85", "In -2.41 1.06 2.40", "Ga -0.20 3.54 -0.79", "Ga 3.88 -1.00 -0.55", "In 1.77 1.10 -3.56", "As 3.93 1.11 0.74", "As 1.87 3.22 -2.02", "In 1.82 -3.11 2.35", "In -2.32 1.06 -3.55", "As -2.33 3.15 -1.95", "As 1.78 -1.04 3.96"]}, "warnings_in_any_run_including_those_set_aside": {"cutoff_below_recommended": "The cutoff of 420 eV is below the recommended 500 eV.", "neb_end_point": "The last end point is at least 0.025 eV higher than another geometry on the same side of the energy maximum, so the barrier from this end point is underestimated.", "lost_moment": "An atom or the cell lost its initial magnetic moment."}, "run_times": ["a first look at one charge, with several r²SCAN relaxations side by side, in our DFT code (65 atoms): 1,267 s on 16 vCPUs (AMD EPYC).", "a stretch of the search, which is many r²SCAN relaxations and elastic bands, in our DFT code, 10 runs (65 to 145 atoms): 645 to 6,521 s each on 16 vCPUs (AMD EPYC).", "r²SCAN single point, in our DFT code, 2 runs (65 atoms): 79 to 84 s each on 16 vCPUs (AMD EPYC).", "r²SCAN single point, at the higher cutoff and on the finer mesh, in our DFT code, 3 runs (145 atoms): 238 to 331 s each on 16 vCPUs (AMD EPYC).", "relaxations in r²SCAN and then in HSE06, in our DFT code (65 atoms): 486 s on 16 vCPUs (AMD EPYC).", "elastic bands in r²SCAN and then in HSE06, with their ends' relaxations, in our DFT code, 2 runs (65 atoms): 1,494 to 2,159 s each on 16 vCPUs (AMD EPYC).", "HSE06 single point, in our DFT code (65 atoms): 375 s on 16 vCPUs (AMD EPYC).", "r²SCAN single points that test a closed shell against spin-polarised states, in our DFT code (145 atoms): 683 s on 16 vCPUs (AMD EPYC).", "r²SCAN and HSE06 single points that test a closed shell against spin-polarised states, in our DFT code, 2 runs (65 atoms): 2,294 s each on 16 vCPUs (AMD EPYC)."]}